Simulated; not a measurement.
{"formula": "C14H16N2O", "space_group": "P-1", "property": "refractive index and optical absorption", "method": {"name": "r²SCAN+rVV10 by independent particles, moved to HSE06's gap, without excitons, local fields, phonons or spin–orbit coupling", "program": "dft", "known_error": "In our tests on three crystals of molecules or rare-gas atoms the refractive index was 6 to 9% too high, partly because their relaxed cells are denser than the measured ones."}, "notes": ["Local fields, which are strong in a molecule or a molecular ion, would lower the index most along its bonds, and can halve the birefringence, though they hardly changed a carbonate's.", "The onsets rest on HSE06's gap, which is too narrow in such crystals, and leave out excitons, which lower a real edge and so take back much of that error, or reverse it. In our two tests, that gap lay 0.3 and 0.4 eV above the measured edge of absorption.", "Coordinates of k are in the reciprocal axes of the conventional cell.", "The remaining notes are on the crystal's structure and ground state.", "In a crystal of molecules, the gap in r²SCAN+rVV10 was typically 35 to 45% narrower than by G₀W₀ in our tests."], "values": {"refractive_index_at_long_wavelengths": 1.83, "electronic_permittivity": 3.39, "refractive_index_at_589_nm": 1.93, "refractive_index_at_589_nm_by_polarisation": {"at 40° from a": 1.63, "at 39° from c": 1.8, "at 29° from b": 2.36}, "birefringence_at_long_wavelengths": 0.528, "birefringence_at_589_nm": 0.731, "abbe_number": 8.9, "onset_of_direct_absorption_at_1_per_μm_eV": 3.29, "onset_above_band_gap_eV": 0.05, "onset_of_direct_absorption_at_10_per_μm_eV": 3.37, "direct_absorption_at_589_nm_per_μm": 0, "efficiency_of_an_ideal_solar_cell_0.5_μm_thick_by_direct_absorption_percent": 2.1}, "structure": {"cell": {"a": 5.822, "b": 9.097, "c": 11.57, "alpha": 110.54, "beta": 87.64, "gamma": 98.66}, "sites": [["C", "2i", 0.0164, 0.1313, 0.2401], ["C", "2i", 0.0362, 0.1713, 0.8587], ["C", "2i", 0.054, 0.5821, 0.7187], ["C", "2i", 0.0914, 0.0254, 0.8416], ["C", "2i", 0.096, 0.7577, 0.778], ["C", "2i", 0.1197, 0.806, 0.2292], ["C", "2i", 0.1292, 0.3159, 0.9646], ["C", "2i", 0.2083, 0.849, 0.4313], ["C", "2i", 0.2276, 0.1659, 0.3186], ["C", "2i", 0.2165, 0.5201, 0.6106], ["C", "2i", 0.2764, 0.8399, 0.8729], ["C", "2i", 0.3142, 0.7289, 0.188], ["C", "2i", 0.4074, 0.7777, 0.3987], ["C", "2i", 0.46, 0.7155, 0.2744], ["H", "2i", -0.016, 0.371, 0.0158], ["H", "2i", 0.0789, 0.5282, 0.7874], ["H", "2i", 0.1265, 0.4573, 0.3131], ["H", "2i", 0.1627, 0.9012, 0.5277], ["H", "2i", 0.186, 0.1494, 0.4064], ["H", "2i", 0.1717, 0.3919, 0.5663], ["H", "2i", 0.2042, 0.5756, 0.5418], ["H", "2i", 0.2312, 0.4056, 0.9327], ["H", "2i", 0.2358, 0.2916, 0.029], ["H", "2i", 0.3087, 0.2879, 0.3372], ["H", "2i", 0.3547, 0.0875, 0.2738], ["H", "2i", 0.3535, 0.6869, 0.0904], ["H", "2i", 0.3768, 0.0837, 0.9719], ["H", "2i", 0.3966, 0.5451, 0.6428], ["H", "2i", 0.3858, 0.3408, 0.7537], ["H", "2i", 0.5182, 0.7714, 0.4692], ["O", "2i", 0.4149, 0.7793, 0.9148], ["N", "2i", 0.0649, 0.862, 0.3494], ["N", "2i", 0.2623, 0.9982, 0.9097]], "relaxed_in": "r²SCAN+rVV10", "starting_structure": "a measured one from the Crystallography Open Database"}, "ground_state": {"method": "r²SCAN+rVV10", "program": "dft", "energy_above_hull_meV_per_atom": 152, "magnetic_order": "none"}, "notes_on_the_results": {"notes": ["Every transition is moved up by 0.71 eV, which makes the least direct gap 3.25 eV, as in HSE06. That is also its band gap.", "The transition across r²SCAN+rVV10's least direct gap, at the zone-boundary point k = (0.5, −0.5, 0), is forbidden or nearly so: its Kane energy 2|p|²/m is under 0.01 eV. The first transition at that point whose mean Kane energy is 1 eV or more lies 0.12 eV higher.", "Some polarisation reaches 1 per μm at 3.26 eV, but from 3.79 to 4.09 eV none does, and only at 4.17 eV do they all. The first polarisation lies at 28° from b and the last at 48° from c, 86° apart. In between, the strongest absorption falls back to 0.00 per μm, at 3.90 eV.", "Up to 10 eV, the mean ε₂, smoothed by 0.1 eV, has 6 peaks, of which the lowest in energy and the most prominent are 8.3 at 3.5 eV, 1.2 at 4.3 eV, 3.2 at 6.4 eV and 1.7 at 7.7 eV.", "The mean indices, the absorption, its onsets and the efficiency are from n and k averaged over the three principal polarisations, whose permittivities are the eigenvalues of the complex tensor. The electronic permittivity is the mean of those eigenvalues in the static limit, and so needn't be the mean index squared.", "At photon energies where a polarisation has a negative ε₁ and an ε₂ under 0.05, it reflects light and hardly absorbs it, so its k counts as zero in the absorption, the onsets and the efficiency. That holds for a uniform film, and for these smeared lines, which have no far tails. Lines with tails could absorb much of that light, and so could a film of very fine grains, unless all three ε₁ are negative. Counting that k would raise the efficiency from 2.1 to 2.3%.", "The remaining notes are on the crystal's structure and ground state.", "Its volume ends 8% smaller than in the measured structure from which it began. The calculation leaves out thermal and zero-point expansion."]}, "run_times": {"this_property": ["HSE06 single point with band energies (66 atoms, 24 k-points, bands at 4 k-points): 89 s on 32 vCPUs (Intel Xeon).", "r²SCAN+rVV10 single point with independent-particle optics (66 atoms, 30 k-points, 235 bands, k·p interpolation between the k-points): 28 s on 16 vCPUs (AMD EPYC).", "r²SCAN+rVV10 single point with independent-particle optics (66 atoms, 30 k-points, 1 k-point for the optics, 89 empty bands): 22 s on 16 vCPUs (AMD EPYC).", "Together these used 61 vCPU-minutes."]}}